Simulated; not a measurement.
{"material": "I4/mcm CuAl₂(110) on Pm-3n Nb₃Au(111)", "family": "joints between two conductors", "design": {"substrate": "Nb3Au", "film": "CuAl2", "fit": 1}, "method": "One abrupt interface between two stoichiometric slabs in vacuum, at 0 K, with the film strained to the substrate. Indices are on the axes of each space group's standard setting. Each crystal was relaxed beforehand in r²SCAN+rVV10 in VASP. The learned potential PET-MAD ranked its faces and endings, and with D3 chose the arrangement, and but for magnetic metals and some other magnets set the film's thinning and inner displacements and each slab's far face, which DFT holds as they are. r²SCAN+rVV10 in our DFT code (PAW, 480 eV, dipole correction) relaxed up to 6 Å on each side of the interface, and the same atoms of each slab alone, for up to three pairs of endings. The values are those of the pair with the highest work of separation less the cost of its two cuts, which is the potential's less what the bare slabs gain in DFT.", "check_against_measurements": {"summary": "The works were compared with published values for 30 pairs. The 6 pairs of solid elements, whose values rest on estimated surface energies, were 0.27 J/m² off (root mean square), but the 24 of a metal on a carbide, nitride or boride, mostly measured as liquid drops and then raised by 28% (the median by which the solid metals' calculated surface energies exceed their liquids' measured surface tensions), were 1.3 J/m² too high on average, and their differences hardly beat predicting none (1.15 against 1.26 J/m²). The work functions of 41 faces, nearly all of elements, were 0.31 eV off, and 0.11 eV too low on average. Works between other compounds, and the distance, are unchecked. About a fifth of the library was added after this comparison: most of its magnets, ordered alloys and semimetals, every crystal of over 24 atoms, and those with Pr, Nd or a noble gas.", "properties": {"work of separation": {"bar": "missed, with an error in a change of 1.18 J/m², against a bar of 0.45 and 1.44 for predicting no change", "least_change_taken_as_resolved": "1.45 J/m²"}, "contact potential": {"bar": "missed, with an error in a change of 0.41 eV, against a bar of 0.30 and 0.82 for predicting no change", "least_change_taken_as_resolved": "0.45 eV"}}}, "warnings": ["Nothing tests how far the two crystals would react in time, or whether this interface could be grown. Other faces, endings or oxygen contents can give very different values."], "caution": "Some of these results are doubtful; see the notes after them.", "substrate": {"formula": "Nb3Au", "space_group": "Pm-3n", "lattice_lengths_A": [5.203, 5.203, 5.203], "face": "(111)", "cells_in_the_ending": 1, "outer_planes_before_relaxing": "Nb₃, Au at 0.8 Å, Nb₃ at 1.5 Å, Au at 2.3 Å", "on_the_relaxed_bare_face": "each element's outermost atom lies at a depth of 0.0 Å for Nb and 0.4 Å for Au", "bare_work_function_eV": 3.99}, "film": {"formula": "CuAl2", "space_group": "I4/mcm", "lattice_lengths_A": [5.99, 5.99, 4.791], "face": "(110)", "cells_in_the_ending": 1, "outer_planes_before_relaxing": "Al₂, Al at 1.3 Å, Cu₂ at 2.1 Å, Al at 2.9 Å", "on_the_relaxed_bare_face": "each element's outermost atom lies at a depth of 0.0 Å for Al and 2.1 Å for Cu", "note": "The lattice lengths are the unstrained crystal's, and the bare levels the strained film's.", "bare_work_function_eV": 4.51}, "fit": "7 cells of CuAl₂(110) on 3 of Nb₃Au(111), with [1-15] along [1-21], in 140.7 Å² and 222 atoms; the film is strained by +0.5% and −1.5% in the plane and +0.5% along its normal", "values": {"work_of_separation_J_per_m2": 3.93, "shortest_distance_across_A": 2.51, "contact_potential_eV": 0.51}, "standard_errors": {}, "definitions": {"work_of_separation_J_per_m2": "The energy to part the interface into two relaxed slabs, with the film still strained.", "shortest_distance_across_A": "The shortest distance between an atom of the substrate and one of the film.", "contact_potential_eV": "The film's work function less the substrate's, on the bare faces that join."}, "search": ["the learned potential PET-MAD, with D3's dispersion, relaxed 64 placings of 4 pairs of endings, and has a work of separation of 4.25 J/m² for this one", "Nb₃Au ends, before relaxing and in one cell of its face, in Nb₃, Au at 0.8 Å, Nb₃ at 1.5 Å, Au at 2.3 Å", "CuAl₂ ends, before relaxing and in one cell of its face, in Al₂, Al at 1.3 Å, Cu₂ at 2.1 Å, Al at 2.9 Å"], "other_endings": ["in the same DFT with CuAl₂ ending in Al, Cu₂ at 0.8 Å, Al at 1.5 Å, Al₂ at 2.9 Å, which ranks 0.51 J/m² behind: contact potential +0.48 eV and work of separation 3.41 J/m², with a bare work function of 4.47 eV for CuAl₂ and Cu–Nb nearest across (its joined cell's furthest atom, of Al, moved 2.08 Å; less sure, for a rearranged joined cell and the start of a reaction or of mixing)", "in the same DFT with Nb₃Au ending in Au, Nb₃ at 0.8 Å, Au at 1.5 Å, Nb₃ at 2.3 Å, which ranks 0.60 J/m² behind: contact potential +0.39 eV and work of separation 3.34 J/m², with a bare work function of 4.12 eV for Nb₃Au and Al–Au nearest across (its joined cell's furthest atom, of Al, moved 1.88 Å; less sure, for a rearranged joined cell)"], "bonding": "shortest distance across 2.51 Å (Al–Nb, the film's atom first); contacts within 1.17 times their covalent radii and 0.7 Å of both atoms' shortest: Al–Nb 46.2 per nm² at 2.51–3.13 Å, Al–Au 6.4 per nm² at 2.55–2.73 Å, Cu–Nb 7.1 per nm² at 3.03–3.26 Å", "structure": {"cell_A": [[0.0, 12.746, 0.0], [-11.038, -6.373, 0.0], [0.0, 0.0, 38.4]], "symbols": "Au Nb Nb Nb Au Nb Nb Nb Au Nb Nb Nb Au Nb Nb Nb Au Nb Nb Nb Au Nb Nb Nb Au Nb Nb Nb Au Nb Nb Nb Au Nb Nb Nb Au Nb Nb Nb Au Nb Nb Nb Au Nb Nb Nb Au Nb Nb Nb Au Nb Nb Nb Au Nb Nb Nb Au Nb Nb Nb Au Nb Nb Nb Au Nb Nb Nb Au Nb Nb Nb Au Nb Nb Nb Au Nb Nb Nb Au Nb Nb Nb Au Nb Nb Nb Au Nb Nb Nb Al Cu Cu Al Al Al Al Cu Cu Al Al Al Al Cu Cu Al Al Al Al Cu Cu Al Al Al Al Cu Cu Al Al Al Al Cu Cu Al Al Al Al Cu Cu Al Al Al Al Cu Cu Al Al Al Al Cu Cu Al Al Al Al Cu Cu Al Al Al Al Cu Cu Al Al Al Al Cu Cu Al Al Al Al Cu Cu Al Al Al Al Cu Cu Al Al Al Al Cu Cu Al Al Al Al Cu Cu Al Al Al Al Cu Cu Al Al Al Al Cu Cu Al Al Al Al Cu Cu Al Al Al Al Cu Cu Al Al Al Al Cu Cu Al Al Al", "substrate_atoms": 96, "positions_from_the_learned_potential_A": [[-7.37, 4.25, 7.56], [-4.41, 4.79, 8.24], [-5.63, 0.17, 8.24], [-8.37, 1.43, 8.24], [-3.68, 2.12, 8.75], [-6.3, 5.84, 9.57], [-9.27, 4.37, 9.57], [-6.51, 2.54, 9.57], [-7.36, -0.0, 10.5], [-4.58, 0.53, 11.0], [-1.86, 2.14, 11.0], [-4.61, 3.7, 11.01], [-7.36, 4.25, 11.79], [-6.41, 1.63, 12.59], [-1.89, 0.0, 12.58], [-10.1, 4.74, 12.59], [-3.68, 2.12, 13.29], [-8.27, 2.7, 14.07], [-5.55, 4.3, 14.06], [-8.31, 5.89, 14.04], [-7.35, 0.0, 14.8], [-2.75, 3.72, 15.59], [-5.46, 2.12, 15.48], [-2.71, 0.56, 15.6], [-7.44, 4.35, 16.3], [-4.57, 4.84, 17.06], [-5.44, 0.08, 17.0], [-8.39, 1.61, 16.96], [-3.49, 2.13, 17.84], [-6.46, 5.57, 18.9], [-9.01, 4.34, 18.94], [-6.31, 2.61, 18.05], [-0.01, 4.25, 7.56], [-8.09, -1.59, 8.24], [-9.31, 6.54, 8.24], [-1.01, 1.43, 8.24], [-7.36, 8.49, 8.75], [-9.98, -0.53, 9.57], [-1.91, 4.37, 9.57], [-10.19, -3.83, 9.57], [-11.04, 6.37, 10.5], [-8.25, 6.91, 11.0], [-5.54, 8.52, 11.0], [-8.29, -2.68, 11.01], [-0.0, 4.25, 11.79], [-10.09, -4.74, 12.59], [-5.57, 6.37, 12.58], [-2.74, 4.74, 12.59], [-7.36, -4.25, 13.29], [-0.95, 2.61, 14.04], [-9.24, -2.12, 14.07], [-0.96, 5.79, 14.07], [-0.01, 12.73, 14.82], [-6.47, -2.69, 15.46], [-9.23, -4.29, 15.58], [-6.43, 6.88, 15.56], [-0.06, 4.13, 16.31], [-8.26, -1.68, 16.98], [-9.28, 6.32, 17.15], [-0.83, 1.56, 17.16], [-7.44, 8.33, 17.75], [-10.21, -0.38, 18.05], [-1.66, 4.38, 18.89], [-10.22, -3.56, 18.94], [-3.69, -2.12, 7.56], [-0.73, 11.16, 8.24], [-1.95, 6.54, 8.24], [-4.69, 7.8, 8.24], [-0.0, 8.49, 8.75], [-2.62, -0.53, 9.57], [-5.59, -2.0, 9.57], [-2.83, 8.91, 9.57], [-3.68, 6.37, 10.5], [-0.9, 6.91, 11.0], [-9.22, 2.14, 11.0], [-0.93, 10.07, 11.01], [-3.68, 10.62, 11.79], [-2.74, 8.0, 12.59], [-9.25, 0.0, 12.58], [-6.42, -1.63, 12.59], [-11.04, 2.12, 13.29], [-4.53, 9.02, 14.08], [-1.79, 10.61, 14.03], [-4.56, -0.57, 14.08], [-3.67, 6.36, 14.76], [-10.16, 3.73, 15.62], [-1.84, 8.5, 15.58], [-10.15, 0.57, 15.47], [-3.5, 10.65, 16.33], [-0.92, 11.26, 17.19], [-1.94, 6.39, 17.1], [-4.55, 7.91, 17.07], [-0.14, 8.66, 17.88], [-2.76, -0.67, 18.97], [-5.56, -2.26, 18.02], [-3.02, 9.16, 19.0], [-5.19, -1.82, 30.84], [-2.83, 10.47, 30.4], [-3.62, -0.0, 30.41], [-4.4, 8.65, 29.69], [-3.9, -1.37, 28.29], [-6.48, -2.27, 28.29], [-4.41, 8.65, 26.96], [-3.62, -0.0, 26.2], [-2.83, 10.47, 26.2], [-5.19, -1.82, 25.42], [-3.03, 9.14, 24.03], [-5.65, 8.21, 24.05], [-5.2, -1.73, 22.94], [-2.79, 10.52, 21.64], [-3.76, 0.06, 21.81], [-4.28, 8.63, 21.65], [-4.99, -1.75, 20.44], [-5.71, 8.21, 19.59], [-2.04, 1.82, 30.84], [-10.71, -5.01, 30.4], [-0.46, 3.64, 30.41], [-1.25, -0.46, 29.69], [-0.75, 2.27, 28.29], [-3.33, 1.37, 28.29], [-1.25, -0.46, 26.96], [-0.46, 3.64, 26.2], [-10.71, -5.01, 26.2], [-2.04, 1.82, 25.42], [-11.02, 6.36, 23.97], [-2.57, -0.86, 24.0], [-2.11, 1.87, 22.81], [-10.67, -5.06, 21.72], [-0.5, 3.53, 21.63], [-1.38, -0.34, 21.49], [-1.81, 1.88, 19.94], [-4.86, 0.96, 19.77], [-9.92, -0.91, 30.84], [-7.56, -1.37, 30.4], [-8.35, 0.91, 30.41], [-9.14, -3.19, 29.69], [-8.63, -0.46, 28.29], [-0.17, 5.01, 28.29], [-9.14, -3.19, 26.96], [-8.35, 0.91, 26.2], [-7.56, -1.37, 26.2], [-9.92, -0.91, 25.42], [-7.83, -2.76, 24.05], [-10.46, -3.69, 24.0], [-9.83, -1.01, 22.94], [-7.49, -1.32, 21.83], [-8.21, 0.93, 21.86], [-9.11, -3.27, 21.59], [-7.71, -2.57, 19.59], [-10.17, -1.11, 20.44], [-6.77, 2.73, 30.84], [-4.4, 2.27, 30.4], [-5.19, 4.55, 30.41], [-5.98, 0.45, 29.69], [-5.48, 3.18, 28.29], [-8.06, 2.28, 28.29], [-5.98, 0.45, 26.96], [-5.19, 4.55, 26.2], [-4.4, 2.27, 26.2], [-6.77, 2.73, 25.42], [-4.71, 0.94, 24.03], [-7.24, 0.01, 24.04], [-6.82, 2.8, 22.96], [-4.56, 2.34, 21.91], [-5.27, 4.63, 21.84], [-7.35, 0.01, 19.08], [-6.9, 2.79, 20.48], [-9.31, 1.72, 19.61], [-3.62, 6.37, 30.84], [-1.25, 5.92, 30.4], [-2.04, 8.19, 30.41], [-2.83, 4.1, 29.69], [-2.32, 6.82, 28.29], [-4.91, 5.92, 28.29], [-2.83, 4.09, 26.96], [-2.04, 8.19, 26.2], [-1.25, 5.92, 26.2], [-3.62, 6.37, 25.42], [-1.53, 4.5, 24.04], [-4.14, 3.7, 24.04], [-3.6, 6.35, 22.78], [-1.22, 5.85, 21.93], [-1.95, 8.22, 21.8], [-2.83, 4.13, 21.5], [-3.74, 6.37, 19.33], [-4.42, 3.76, 19.59], [-0.46, 10.01, 30.84], [-9.13, 3.18, 30.4], [-9.92, 5.46, 30.41], [-10.71, 1.36, 29.69], [-10.21, 4.09, 28.29], [-1.75, 9.56, 28.29], [-10.71, 1.36, 26.96], [-9.92, 5.46, 26.2], [-9.13, 3.18, 26.2], [-0.46, 10.01, 25.42], [-9.37, 1.83, 24.09], [-0.99, 7.27, 24.1], [-0.5, 10.1, 22.82], [-9.15, 3.17, 21.73], [-10.05, 5.38, 21.63], [-10.67, 1.3, 21.87], [-0.62, 10.19, 19.98], [-1.17, 7.09, 19.68], [-8.35, 7.28, 30.84], [-5.98, 6.83, 30.4], [-6.77, -3.64, 30.41], [-7.56, 5.01, 29.69], [-7.05, 7.73, 28.29], [-9.64, 6.83, 28.29], [-7.56, 5.01, 26.96], [-6.77, -3.64, 26.2], [-5.98, 6.83, 26.2], [-8.35, 7.28, 25.42], [-6.32, 5.5, 24.01], [-8.93, 4.57, 23.97], [-8.36, 7.24, 22.82], [-6.02, 6.88, 21.74], [-6.69, -3.57, 21.92], [-7.66, 5.11, 21.39], [-8.5, 7.18, 19.91], [-10.98, 6.4, 19.29]], "relaxed_positions_A": [[-7.37, 4.25, 7.56], [-4.41, 4.79, 8.24], [-5.63, 0.17, 8.24], [-8.37, 1.43, 8.24], [-3.68, 2.12, 8.75], [-6.3, 5.84, 9.57], [-9.27, 4.37, 9.57], [-6.51, 2.54, 9.57], [-7.36, -0.0, 10.5], [-4.58, 0.53, 11.0], [-1.86, 2.14, 11.0], [-4.61, 3.7, 11.01], [-7.36, 4.25, 11.79], [-6.41, 1.63, 12.59], [-1.89, 0.0, 12.58], [-10.1, 4.74, 12.59], [-3.68, 2.12, 13.29], [-8.31, 2.69, 14.03], [-5.5, 4.26, 14.06], [-8.31, 5.88, 14.06], [-7.35, 0.01, 14.77], [-2.76, 3.71, 15.57], [-5.51, 2.13, 15.54], [-2.73, 0.58, 15.59], [-7.48, 4.33, 16.28], [-4.61, 4.83, 17.06], [-5.45, 0.09, 17.0], [-8.37, 1.58, 16.98], [-3.5, 2.14, 17.85], [-6.49, 5.61, 18.82], [-9.01, 4.34, 18.94], [-6.33, 2.6, 18.1], [-0.01, 4.25, 7.56], [-8.09, -1.59, 8.24], [-9.31, 6.54, 8.24], [-1.01, 1.43, 8.24], [-7.36, 8.49, 8.75], [-9.98, -0.53, 9.57], [-1.91, 4.37, 9.57], [-10.19, -3.83, 9.57], [-11.04, 6.37, 10.5], [-8.25, 6.91, 11.0], [-5.54, 8.52, 11.0], [-8.29, -2.68, 11.01], [-0.0, 4.25, 11.79], [-10.09, -4.74, 12.59], [-5.57, 6.37, 12.58], [-2.74, 4.74, 12.59], [-7.36, -4.25, 13.29], [-0.95, 2.62, 14.06], [-9.22, -2.16, 14.05], [-0.93, 5.84, 14.06], [-0.01, 12.74, 14.81], [-6.42, -2.66, 15.52], [-9.2, -4.28, 15.56], [-6.44, 6.88, 15.54], [-0.05, 4.12, 16.31], [-8.24, -1.65, 16.97], [-9.31, 6.35, 17.17], [-0.85, 1.52, 17.2], [-7.46, 8.34, 17.76], [-10.19, -0.37, 18.1], [-1.68, 4.38, 18.86], [-10.24, -3.58, 18.92], [-3.69, -2.12, 7.56], [-0.73, 11.16, 8.24], [-1.95, 6.54, 8.24], [-4.69, 7.8, 8.24], [-0.0, 8.49, 8.75], [-2.62, -0.53, 9.57], [-5.59, -2.0, 9.57], [-2.83, 8.91, 9.57], [-3.68, 6.37, 10.5], [-0.9, 6.91, 11.0], [-9.22, 2.14, 11.0], [-0.93, 10.07, 11.01], [-3.68, 10.62, 11.79], [-2.74, 8.0, 12.59], [-9.25, 0.0, 12.58], [-6.42, -1.63, 12.59], [-11.04, 2.12, 13.29], [-4.59, 9.01, 14.07], [-1.8, 10.62, 14.06], [-4.55, -0.53, 14.05], [-3.66, 6.37, 14.77], [-10.18, 3.71, 15.59], [-1.82, 8.5, 15.57], [-10.15, 0.54, 15.54], [-3.53, 10.66, 16.31], [-0.88, 11.26, 17.21], [-1.91, 6.39, 17.11], [-4.57, 7.92, 17.06], [-0.13, 8.66, 17.88], [-2.74, -0.67, 18.95], [-5.6, -2.24, 18.09], [-3.02, 9.17, 18.95], [-5.18, -1.83, 30.92], [-2.82, 10.46, 30.48], [-3.6, -0.01, 30.48], [-4.39, 8.64, 29.76], [-3.89, -1.39, 28.37], [-6.47, -2.28, 28.37], [-4.39, 8.64, 27.03], [-3.6, -0.01, 26.27], [-2.82, 10.46, 26.27], [-5.18, -1.83, 25.49], [-3.04, 9.12, 24.09], [-5.65, 8.18, 24.12], [-5.18, -1.75, 23.01], [-2.76, 10.49, 21.67], [-3.73, 0.05, 21.83], [-4.24, 8.59, 21.64], [-4.96, -1.78, 20.5], [-5.72, 8.21, 19.62], [-2.03, 1.81, 30.92], [-10.7, -5.02, 30.48], [-0.45, 3.63, 30.48], [-1.24, -0.47, 29.76], [-0.74, 2.26, 28.37], [-3.32, 1.36, 28.37], [-1.24, -0.47, 27.03], [-0.45, 3.63, 26.27], [-10.7, -5.02, 26.27], [-2.03, 1.81, 25.49], [-10.99, 6.35, 24.05], [-2.55, -0.88, 24.08], [-2.1, 1.86, 22.87], [-10.66, -5.08, 21.75], [-0.51, 3.5, 21.66], [-1.37, -0.36, 21.53], [-1.82, 1.87, 19.98], [-4.85, 0.94, 19.78], [-9.91, -0.92, 30.92], [-7.55, -1.38, 30.48], [-8.33, 0.9, 30.48], [-9.12, -3.2, 29.76], [-8.62, -0.48, 28.37], [-0.16, 5.0, 28.37], [-9.12, -3.2, 27.03], [-8.34, 0.9, 26.27], [-7.55, -1.38, 26.27], [-9.91, -0.92, 25.49], [-7.82, -2.78, 24.13], [-10.45, -3.7, 24.08], [-9.81, -1.01, 23.01], [-7.48, -1.34, 21.87], [-8.21, 0.9, 21.92], [-9.1, -3.29, 21.64], [-7.78, -2.54, 19.62], [-10.19, -1.14, 20.49], [-6.76, 2.72, 30.92], [-4.39, 2.26, 30.48], [-5.18, 4.54, 30.48], [-5.97, 0.44, 29.76], [-5.47, 3.17, 28.37], [-8.05, 2.27, 28.37], [-5.97, 0.44, 27.03], [-5.18, 4.54, 26.27], [-4.39, 2.26, 26.27], [-6.76, 2.72, 25.49], [-4.69, 0.93, 24.1], [-7.24, -0.01, 24.12], [-6.79, 2.79, 23.03], [-4.54, 2.31, 21.96], [-5.25, 4.6, 21.91], [-7.34, 0.0, 19.12], [-6.87, 2.72, 20.55], [-9.29, 1.71, 19.65], [-3.61, 6.36, 30.92], [-1.24, 5.9, 30.48], [-2.03, 8.18, 30.48], [-2.82, 4.08, 29.76], [-2.31, 6.81, 28.37], [-4.89, 5.91, 28.37], [-2.82, 4.08, 27.03], [-2.03, 8.18, 26.27], [-1.24, 5.9, 26.27], [-3.61, 6.36, 25.49], [-1.53, 4.5, 24.13], [-4.12, 3.67, 24.12], [-3.59, 6.34, 22.88], [-1.2, 5.84, 22.01], [-1.92, 8.21, 21.87], [-2.82, 4.14, 21.53], [-3.75, 6.38, 19.27], [-4.44, 3.79, 19.64], [-0.45, 10.0, 30.92], [-9.12, 3.17, 30.48], [-9.91, 5.45, 30.48], [-10.7, 1.35, 29.76], [-10.2, 4.08, 28.37], [-1.74, 9.55, 28.37], [-10.7, 1.35, 27.03], [-9.91, 5.45, 26.27], [-9.12, 3.17, 26.27], [-0.45, 10.0, 25.49], [-9.37, 1.82, 24.17], [-0.97, 7.26, 24.18], [-0.48, 10.08, 22.88], [-9.14, 3.15, 21.76], [-10.03, 5.37, 21.64], [-10.65, 1.28, 21.9], [-0.62, 10.17, 20.03], [-1.19, 7.08, 19.73], [-8.34, 7.27, 30.92], [-5.97, 6.81, 30.48], [-6.76, -3.66, 30.48], [-7.55, 4.99, 29.76], [-7.04, 7.72, 28.37], [-9.62, 6.82, 28.37], [-7.55, 4.99, 27.03], [-6.76, -3.65, 26.27], [-5.97, 6.82, 26.27], [-8.34, 7.27, 25.49], [-6.29, 5.48, 24.09], [-8.89, 4.55, 24.05], [-8.33, 7.22, 22.87], [-6.0, 6.87, 21.74], [-6.66, -3.58, 21.96], [-7.62, 5.09, 21.38], [-8.54, 7.16, 19.94], [-10.99, 6.38, 19.33]], "largest_force_eV_per_A": 0.077}, "notes_on_the_results": {"warnings": ["The joined cell has rearranged, moving an atom of Al in CuAl₂ by 2.6 Å, and another search could end elsewhere."]}, "run_times": ["structure search with the learned potential PET-MAD and D3 (222 atoms): 680 s on 16 vCPUs (Intel Xeon).", "r²SCAN+rVV10 relaxation of a slab in our DFT code, 7 runs (96 to 222 atoms): 53 to 2,088 s each on 16 vCPUs (AMD EPYC, Intel Xeon).", "r²SCAN+rVV10 single point of a slab in our DFT code, 3 runs (222 atoms): 367 to 393 s each on 60 vCPUs (AMD EPYC).", "r²SCAN+rVV10 single point of a slab in our DFT code, 4 runs (96 to 126 atoms): 96 to 287 s each on 16 vCPUs (AMD EPYC, Intel Xeon)."]}